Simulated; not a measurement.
{"series": "Displacing an atom X, bonded to 4 A, in crystals AX of the wurtzite structure, with the kick's direction fixed (about 3° off [0 0 0 1], 69° from pointing at a bonded neighbour)", "what_changes": "the crystal", "about": "These values are gathered from the members' own records, and the series may have further members that aren't given here. A pair of members is compared in the methods that have both. The methods disagree on it if two put it in opposite orders, each by more than any stated margin, and it's otherwise too close to tell if one is within that margin. Signs are counted likewise. A percentage is null where the mean size is within the margin. Agreement between methods doesn't show that they're right.", "quantities": [{"quantity": "the threshold displacement energy for any lasting damage, in eV", "methods_and_checks": ["Molecular dynamics in r²SCAN, in VASP, from rest, in cells of about 140 to 200 atoms. The damage may be among any of the crystal's elements, and not only the struck one. In tetrahedral semiconductors this method passed its check against measurements. It sets r²SCAN's least threshold for a vacancy and an interstitial, over 10 to 16 directions, against one study's least threshold for each atom, as measured by irradiation with electrons: Si in Si, 10.4 against 12.9 eV (−19%, Loferski and Rappaport, Phys. Rev. 111, 432 (1958)); Ge in Ge, 9.52 against 14.5 eV (−34%, Loferski and Rappaport, Phys. Rev. 111, 432 (1958)); C in diamond, 31.1 against 35 eV (−11%, Phys. Rev. B 14, 3690 (1976)); C in SiC (3C), 18 against 21 eV (−14%, Limoge, C. R. Physique 9, 370 (2008)); As in GaAs, 10.4 against 10 eV (+4%, Barry et al., IEEE Trans. Nucl. Sci. 37, 1726 (1990)); P in InP, 10.4 against 8 eV (+30%, Massarani and Bourgoin, Phys. Rev. B 34, 2470 (1986)); Ga in GaN, 23.7 against 19 eV (+25%, IEEE Trans. Nucl. Sci. (2002)). The median error is 19%, against a pass mark of 25%. Of the 13 pairs whose measured values differ by a factor of 1.5 or more, 11 are in the right order, against a mark of 80%, and the error in their log ratios is 32% of those ratios' size, against a mark of 50%. Our rule for an empty site was changed after InP's first results had been seen. That is 7 of the 14 atoms that were planned, and the rest were left out for their cost and their little use in chips. Indium in InP wasn't among them, as its two measurements disagree (3 to 4 eV, and 6.7), but our 10.4 eV is at least 55% over both, and with 6.7 the pairs' order would just miss its mark. Our damage may be among any element and has to last only a picosecond or less, whereas a measurement is put down to one element, and sees only defects that last far longer."], "members": [{"member": "N in AlN", "r²SCAN": 70.8}, {"member": "N in GaN", "note": "At 74.0 eV the interstitial went so far that it ends nearer a periodic image of its vacancy than the vacancy itself.", "r²SCAN": 70.8}]}, {"quantity": "the threshold displacement energy for a vacancy and an interstitial, in eV", "methods_and_checks": ["Molecular dynamics in r²SCAN, in VASP, from rest, in cells of about 140 to 200 atoms. The damage may be among any of the crystal's elements, and not only the struck one. In tetrahedral semiconductors this method passed its check against measurements. It sets r²SCAN's least threshold for a vacancy and an interstitial, over 10 to 16 directions, against one study's least threshold for each atom, as measured by irradiation with electrons: Si in Si, 10.4 against 12.9 eV (−19%, Loferski and Rappaport, Phys. Rev. 111, 432 (1958)); Ge in Ge, 9.52 against 14.5 eV (−34%, Loferski and Rappaport, Phys. Rev. 111, 432 (1958)); C in diamond, 31.1 against 35 eV (−11%, Phys. Rev. B 14, 3690 (1976)); C in SiC (3C), 18 against 21 eV (−14%, Limoge, C. R. Physique 9, 370 (2008)); As in GaAs, 10.4 against 10 eV (+4%, Barry et al., IEEE Trans. Nucl. Sci. 37, 1726 (1990)); P in InP, 10.4 against 8 eV (+30%, Massarani and Bourgoin, Phys. Rev. B 34, 2470 (1986)); Ga in GaN, 23.7 against 19 eV (+25%, IEEE Trans. Nucl. Sci. (2002)). The median error is 19%, against a pass mark of 25%. Of the 13 pairs whose measured values differ by a factor of 1.5 or more, 11 are in the right order, against a mark of 80%, and the error in their log ratios is 32% of those ratios' size, against a mark of 50%. Our rule for an empty site was changed after InP's first results had been seen. That is 7 of the 14 atoms that were planned, and the rest were left out for their cost and their little use in chips. Indium in InP wasn't among them, as its two measurements disagree (3 to 4 eV, and 6.7), but our 10.4 eV is at least 55% over both, and with 6.7 the pairs' order would just miss its mark. Our damage may be among any element and has to last only a picosecond or less, whereas a measurement is put down to one element, and sees only defects that last far longer."], "members": [{"member": "N in AlN", "r²SCAN": 70.8}, {"member": "N in GaN", "note": "At 74.0 eV the interstitial went so far that it ends nearer a periodic image of its vacancy than the vacancy itself.", "r²SCAN": 70.8}]}, {"quantity": "the energy stored in the relaxed damage that the weakest damaging kick leaves, in eV", "methods_and_checks": ["Single points in VASP, without spin, on the damage that r²SCAN's molecular dynamics left, relaxed in r²SCAN. The members' damage may be of different kinds. These energies haven't been checked against measurements."], "members": [{"member": "N in AlN", "r²SCAN": 9.61, "PBEsol": 8.81, "RPBE": 9.16, "HSE06": 9.3}, {"member": "N in GaN", "note": "At 74.0 eV the interstitial went so far that it ends nearer a periodic image of its vacancy than the vacancy itself.", "r²SCAN": 8.17, "PBEsol": 7.41, "RPBE": 7.73, "HSE06": 8.02}], "agreement": {"margin": 0.2, "all methods": {"on_each_member's_sign": {"agree": 2, "disagree": 0}, "on_each_pair's_order": {"agree": 1, "disagree": 0}}, "PBEsol against r²SCAN": {"on_each_member's_sign": {"agree": 2, "disagree": 0}, "on_each_pair's_order": {"agree": 1, "disagree": 0}, "mean_difference": -0.78, "mean_absolute_difference_as_percent_of_the_mean_size": 8.8, "mean_absolute_difference_in_changes_between_members_as_percent_of_their_mean_size": 2.8}, "RPBE against r²SCAN": {"on_each_member's_sign": {"agree": 2, "disagree": 0}, "on_each_pair's_order": {"agree": 1, "disagree": 0}, "mean_difference": -0.445, "mean_absolute_difference_as_percent_of_the_mean_size": 5.0, "mean_absolute_difference_in_changes_between_members_as_percent_of_their_mean_size": 0.7}, "HSE06 against r²SCAN": {"on_each_member's_sign": {"agree": 2, "disagree": 0}, "on_each_pair's_order": {"agree": 1, "disagree": 0}, "mean_difference": -0.23, "mean_absolute_difference_as_percent_of_the_mean_size": 2.6, "mean_absolute_difference_in_changes_between_members_as_percent_of_their_mean_size": 11.1}}}]}